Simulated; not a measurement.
{"series": "Exchange of hydroxide, oxide or water for C₂H₅NO₂, to give M(VI) with 1 × glycinate, at a net charge of −1", "what_changes": "the element M", "about": "These values are gathered from the members' own records, and the series may have further members that aren't given here. A pair of members is compared in the methods that have both. The methods disagree on it if two put it in opposite orders, each by more than any stated margin, and it's otherwise too close to tell if one is within that margin. Signs are counted likewise. A percentage is null where the mean size is within the margin. Agreement between methods doesn't show that they're right.", "quantities": [{"quantity": "log₁₀ K of exchange, with 12 outer waters", "methods_and_checks": ["Single points in def2-TZVPD and SMD water, with any CCSD(T) in a local approximation (DLPNO) and near its basis limit, on B3LYP-D4's structures and vibrations of the lowest forms that a learned potential proposed, at 25 °C. Any CCSD(T) has ωB97M-V's outer waters. All methods share their arrangements, which scatter by about 6 kJ/mol a solute, so small differences between members may be chance. We found too few measured constants of this sort to check it. As a rough guide, this is the check of our binding constants. Against 553 binding constants that were measured, or follow from measured constants, ωB97M-V's values with 12 outer waters were 2.5 powers of ten off on average (50% of their mean size), with a mean error of +1.8.", {"for": ["Mo", "W"], "about": "The local approximation can err more for a metal's oxo ions than for other species. On seven such reactions it was within 0.04 eV of canonical CCSD(T) for four, and off by 1.0, 2.2 and 2.3 powers of ten for the rest, the last being for HMnO₄'s pKa with no outer waters, which it puts at −2.0 against the canonical −4.3 (about 50% off)."}], "members": [{"member": "Mo", "note": "[MoO₃(OH)]⁻ + C₂H₅NO₂ ⇌ [MoO₃(C₂H₄NO₂)(H₂O)]⁻.", "ωB97M-V": 1.1, "PBE0-D3(BJ)": -2.6, "r²SCAN-D4": -0.8}, {"member": "Te", "note": "[TeO(OH)₅]⁻ + C₂H₅NO₂ ⇌ [TeO(C₂H₄NO₂)(OH)₄]⁻ + H₂O.", "ωB97M-V": -5.8, "PBE0-D3(BJ)": -4.8, "r²SCAN-D4": -6.4, "CCSD(T)": -5.3}, {"member": "W", "note": "[WO₃(OH)]⁻ + C₂H₅NO₂ ⇌ [WO₂(C₂H₄NO₂)(OH)₂]⁻.", "ωB97M-V": 4.4, "PBE0-D3(BJ)": 0.4, "r²SCAN-D4": 2.2, "CCSD(T)": 3.1}]}, {"quantity": "the product's shortest bond from the centre to that ligand, in Å", "methods_and_checks": ["B3LYP-D4 in C-PCM water, with no outer waters. Each species' form was chosen by ωB97M-V, allowing for outer waters, and so needn't be its lowest without them, or in another method."], "members": [{"member": "Mo", "note": "In [MoO₃(C₂H₄NO₂)(H₂O)]⁻.", "B3LYP-D4": 2.169}, {"member": "Te", "note": "In [TeO(C₂H₄NO₂)(OH)₄]⁻.", "B3LYP-D4": 2.269}, {"member": "W", "note": "In [WO₂(C₂H₄NO₂)(OH)₂]⁻.", "B3LYP-D4": 2.187}]}]}